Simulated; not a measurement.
{"formula": "Rb3Be2F8", "space_group": "R-3m", "property": "electric field gradients and quadrupole couplings", "method": {"name": "r²SCAN", "program": "dft", "known_error": "In our tests on 74 crystals, none a known magnet or with a U, 83 quadrupole couplings lay typically 10% from the measured ones, but small ones can be far off, and in four salts with nearly degenerate d orbitals Fe's Mössbauer splittings were mostly 1.6 to 3 times too large."}, "notes": ["The gradients are for atoms at rest. Vzz is the tensor's principal value of largest size. A coupling is the size of eQVzz/h, for the isotope's tabulated quadrupole moment Q (Stone, IAEA, INDC(NDS)-0833, 2021). A site's number counts its element's sites in the structure's order.", "The gradients are those of the magnetic state, whose order, uneven filling of the orbitals or slight distortion can give a site a gradient or an asymmetry that the structure's symmetry forbids. Where it makes a site's atoms differ, the largest is given. An NQR line leaves out the hyperfine field of that order, which would split it.", "The remaining notes are on the crystal's structure and ground state.", "r²SCAN can give a metal moments that are too large, or that the real one lacks, and can choose the wrong order."], "caution": "Some of these results are doubtful; see the notes after them.", "structure": {"cell": {"a": 5.752, "c": 21.385}, "sites": [["Rb", "3a", 0, 0, 0], ["Rb", "6c", 0, 0, 0.2069], ["Be", "6c", 0, 0, 0.4123], ["F", "6c", 0, 0, 0.3397], ["F", "18h", 0.1473, 0.8527, 0.5653]], "relaxed_in": "r²SCAN", "starting_structure": "a calculated one from the Alexandria database"}, "values": {"sites": {"Rb1": {"Vzz_1e21_V_per_m2": -3.82, "asymmetry": 0.0, "Vzz_axis": "along c", "isotope": "87Rb", "quadrupole_coupling_size_MHz": 12.3, "highest_NQR_line_MHz": 6.17}, "Rb2": {"Vzz_1e21_V_per_m2": -0.03}, "Be": {"Vzz_1e21_V_per_m2": 0.05, "asymmetry": 0.0, "isotope": "9Be", "quadrupole_coupling_size_MHz": 0.065, "highest_NQR_line_MHz": 0.032}, "F1": {"Vzz_1e21_V_per_m2": 0.29, "asymmetry": 0.0}, "F2": {"Vzz_1e21_V_per_m2": -4.99, "asymmetry": 0.27}}}, "ground_state": {"method": "r²SCAN", "program": "dft", "energy_above_hull_meV_per_atom": 48, "magnetic_order": "ferromagnetic", "kind_of_order_is_decided_in_this_method": false}, "notes_on_the_results": {"notes": ["At Be, F1 and F2, a coarser mesh of k-points may change the gradient by up to a quarter, or by 0.04 × 10²¹ V/m² where it is small.", "At Rb2 the asymmetry comes out as 0.00, with Vzz along c (towards a neighbouring F), and 87Rb's coupling and highest NQR line as 0.096 and 0.048 MHz. Only Vzz is given as a value, and it shows only that the gradient is near zero, since in a metal so small a one may be mostly the k-mesh's noise.", "The remaining notes are on the crystal's structure and ground state.", "The magnetic order is undecided, since the lowest states are too close to rank with confidence.", "The crystal's carriers and moments are those of holes in its anions' p bands. A functional without exact exchange spreads such holes too far, and so can a hybrid on the same symmetric structure. A real crystal would probably trap them, on single anions or in bonds between two, and not be a magnetic metal."]}, "run_times": {"this_property": ["r²SCAN single point with electric field gradients, 2 runs (13 atoms, spin-polarised): 16 s (500 k-points) and 25 s (1,323 k-points) on 16 vCPUs (AMD EPYC)."]}}